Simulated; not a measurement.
{"formula": "KGaH4", "space_group": "Pnma", "property": "point defect", "of": {"defect": "Al on Ga's site"}, "method": {"name": "r²SCAN supercell at one k-point, searched from several starting structures in PBEsol, corrected for its size, and set against HSE06's band edges", "program": "VASP 6.6.1, with our DFT code for the band edges and the permittivity, and pydefect 0.10.1 for the correction"}, "notes": ["Charges from +2 to −2 were calculated, in a supercell of 96 atoms whose images lie 11.5 Å apart. There, at one mean-value k-point, away from Γ, VASP relaxed 17 defect structures with PBEsol, and then, with r²SCAN, the best at each charge that the defect held. A relaxation stops, often at its first step in the second functional, once it is predicted to gain under 4 meV more in the first or 8 meV in the second, and that gain is counted. One that runs out of steps may have up to 50 meV left. The size correction (after Kumagai and Oba) uses a static permittivity of 6.0 to 8.2 by axis.", "An electron that might trap itself beside it wasn't sought. This Al has its usual valence at a charge of 0, so at −2 the last electrons may be trapped on the host's atoms beside it. This Al has no valence electron left to give once the defect's charge is 0, so at +2 the further holes are on the host's atoms. Only the nearest neighbours are listed, so longer bonds may be left out.", "The remaining notes are on the crystal's structure and ground state.", "The gap in r²SCAN is typically 20 to 30% too narrow, by our tests."], "caution": "Some of these results are doubtful; see the notes after them.", "structure": {"cell": {"a": 8.944, "b": 5.511, "c": 7.213}, "sites": [["K", "4c", 0.1793, 0.25, 0.1651], ["Ga", "4c", 0.0668, 0.25, 0.6905], ["H", "4c", 0.1998, 0.25, 0.546], ["H", "4c", 0.4078, 0.25, 0.904], ["H", "8d", 0.0835, 0.0175, 0.8198]], "relaxed_in": "r²SCAN", "starting_structure": "a measured one, of the deuterated compound, from the Crystallography Open Database"}, "values": {"stable_charges": null, "transition_levels": null, "formation_energy_with_fermi_level_at_valence_band_top_eV": null, "formation_energy_with_fermi_level_in_mid_gap_eV": null}, "ground_state": {"method": "r²SCAN", "program": "our DFT code", "energy_above_hull_meV_per_atom": 0, "magnetic_order": "none"}, "notes_on_the_results": {"notes": ["The band edges are HSE06's, by our DFT code, 6.2 eV apart. Aligned by the mean electrostatic potential, HSE06's valence-band top lies 0.43 eV below r²SCAN's, and its conduction-band bottom 0.26 eV above r²SCAN's, whose gap is 5.54 eV with the supercell's settings. Unless it is said below, a deep level stays put while those edges move, so its depth changes by that edge's shift.", "The defect's levels aren't settled, since at a charge of +2 and −2 the whole cell rearranged. Started from the same rearrangement, the perfect supercell gains nothing that matters in PBEsol, so the rearrangement is the defect's own, and reaches too far for this cell.", "The study goes on without counting those runs of the defect, so none of the numbers below is settled. As the Fermi level rises through the gap, the defect's charge goes from +2 to 0, then −2. (+2/0) lies 1.78 eV above the valence-band top and 4.46 eV below the conduction-band bottom. It takes more than one electron at once (negative U), and there the charge +1 lies 0.71 eV higher. (0/−2) lies 5.84 eV above the valence-band top and 0.40 eV below the conduction-band bottom. It takes more than one electron at once (negative U), and there the charge −1 lies 0.22 eV higher.", "At a charge of 0, it has 4 H at 1.61 Å, where Ga had 4 H at 1.59 Å. At a charge of +2, it has 4 H at 1.58 to 1.91 Å, where Ga had 4 H at 1.59 Å (of which 1 H is now 1.99 Å away), and lies 0.6 Å off the site, and 2 H atoms have moved 1.8 to 1.9 Å off their sites, and two H have formed a bond of 0.81 Å. At a charge of −2, it has 4 H at 1.64 to 1.75 Å, where Ga had 4 H at 1.59 Å, and lies 0.5 Å off the site, and 2 H atoms have moved 0.8 to 1.0 Å off their sites.", "Formation energy, not settled: −0.01 eV with the Fermi level in mid-gap (−3.58 eV at the valence-band top and −0.82 eV at the conduction-band bottom), with chemical potentials, counted from the elements at 0 K, of −0.18 eV for Al and −0.07 eV for Ga, in equilibrium with solid KGaH₂ (structure by analogy) and solid KAlH₄ from the Materials Project. By these energies the crystal can't form from H₂ at 1000 K and 1 bar (−0.71 eV for H), so the growth that needs the least of that gas is taken, whether or not it is the best. Where the energy is below zero, the defect would form until it had moved the Fermi level.", "At a charge of −2 the defect can capture a hole from the valence-band top, which frees 5.62 eV. Its luminescence isn't settled, since its levels aren't, so these numbers are only for information. The atoms then move, by 5.6 amu^½ Å in mass-weighted distance, and give 1.41 eV to phonons, so the emission peaks at 4.21 eV. Of that relaxation, 0.36 eV is the correction for the cell's size, mostly for the ions' polarisation beyond it. The motion and its forces are only those within the cell. By the forces that set off that motion, the phonons' mean energy is 80 meV, and so the Huang–Rhys factor is 18. That makes the band 0.79 eV wide at half its height in the cold, and 0.83 eV at 300 K. The two states' parabolas cross 3.2 eV up, which is the classical barrier to capture without light. Any error in HSE06's gap passes into these energies. This capture is at the level (−1/−2), 5.62 eV above the valence-band top and 0.62 eV below the conduction-band bottom. That isn't among the levels above, since the state at a charge of −1 misses being stable by 0.22 eV where it comes nearest. In that state, with one unpaired electron and 32% of the atoms' spin on one Ga, it has 4 H at 1.62 to 1.66 Å, where Ga had 4 H at 1.59 Å, and one H atom has moved 0.7 Å off its site.", "At a charge of +2 and −2 at least one starting structure didn't settle, or rearranged the whole cell, and is left out.", "These further numbers aren't settled. States at a charge of +2 and −2 aren't counted, since the whole cell rearranged. If they are counted, then by r²SCAN's own states, at +2, +1, 0, −1 and −2, (+2/0) lies 1.98 eV above the valence-band top, and (0/−2) lies 0.79 eV below the conduction-band bottom.", "The remaining notes are on the crystal's structure and ground state.", "An estimate puts this formula's other structure higher. It rests on a stored DFT result in ABINIT's r²SCAN, shifted by a fit to the scale of our DFT code's r²SCAN. Only the shift depends on a structure that a learned potential relaxed."], "on_the_method": {"known_error": "This sort of defect wasn't checked systematically, but donors' levels deeper than 0.1 eV were 0.4 eV from measured ones on average, and anion vacancies' 0.6 eV; formation energies were 0.5 eV off for Schottky and Frenkel pairs, nearly all in halides, and a like calculation of neutral oxygen vacancies was 0.8 eV off."}}, "run_times": {"this_property": ["Our DFT code, r²SCAN single point (24 atoms, 36 k-points): 10 s on 4 vCPUs (AMD EPYC).", "Our DFT code, HSE06 single point with band energies (24 atoms, 16 k-points, bands at 5 k-points): 77 s on 16 vCPUs (AMD EPYC).", "Our DFT code, r²SCAN single point with band energies (24 atoms, 64 k-points, bands at 4 k-points): 13 s on 4 vCPUs (AMD EPYC).", "Our DFT code, r²SCAN DFPT Γ-point phonons, permittivity and Born charges with their ground state (24 atoms, 36 k-points, further k-points of its own for the field's response): 31 s on 16 vCPUs (AMD EPYC).", "pydefect, finite-size charge corrections, 21 runs: 2 to 3 s each on 4 vCPUs, summing to 50 s.", "Its runs, timed or not, include those on the perfect crystal, and any on an element, but not those behind its hull of competing phases."]}}